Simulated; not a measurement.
{"formula": "La4Ge3", "space_group": "I-43d", "property": "electron–phonon coupling and superconductivity", "method": {"name": "An attempt at harmonic phonons and their coupling to the electrons by linear response in r²SCAN, without spin–orbit coupling, and then at the isotropic Eliashberg equations, with an assumed μ* of 0.13, the conventional value (arXiv:cond-mat/9604124), which we take at the phonons' root mean square energy", "program": "dft"}, "notes": ["The DFT code relaxed the crystal again in r²SCAN, where its volume is the same. Linear response gave its harmonic phonons and their coupling to the electrons, on a mesh that stands for a supercell 16 Å wide. The electrons' smearing of 0.4 eV, with which the phonons were calculated, can hide a weak charge-density wave. For the sums over the Fermi surface, the phonons and their coupling were interpolated onto a much denser mesh."], "caution": "Some of these results are doubtful; see the notes after them.", "structure": {"cell": {"a": 9.397}, "sites": [["La", "16c", 0.0656, 0.0656, 0.0656], ["Ge", "12a", 0.375, 0, 0.25]], "relaxed_in": "r²SCAN", "starting_structure": "a calculated one from the Open Quantum Materials Database"}, "values": {"electron_phonon_coupling_lambda": null, "superconducting_temperature_K": null}, "ground_state": {"method": "r²SCAN", "program": "dft", "energy_above_hull_meV_per_atom": 0, "magnetic_order": "none"}, "notes_on_the_results": {"notes": ["No value is given. It is a semimetal or a poor metal, with a plasma energy of 0.4 eV in r²SCAN, whose few carriers depend too much on the functional and the mesh.", "The run's numbers follow all the same. They may be far off.", "Coupling: λ = 0.02, with 0.02 states per eV per atom at r²SCAN's Fermi level. The phonons that couple have a logarithmic mean of 12.6 meV and a root mean square of 14.4 meV, so λ⟨ω²⟩ = 3 meV². That product goes inversely as the mass of the atoms that move, so it weighs light atoms most, and compares the strength of scattering only between crystals of like masses. The highest phonon is 21.8 meV.", "Phonons under 13.2 meV give half of λ. By wavevector, the 3% of the zone that couples most strongly gives half. The three lowest of the 42 branches give 4%. By the atoms that move, La gives 0.01 and Ge gives 0.01.", "Transition: the isotropic Eliashberg equations give none down to 0.1 K with an assumed repulsion of μ* = 0.13, or even 0.10.", "The coupling makes the electrons 1 + λ = 1.02 times as heavy, and with that their heat capacity over the temperature is γ = 0.29 mJ/(mol K²) per formula unit. The bands alone give a plasma energy of E = 0.4 eV and a Fermi speed of v = 0.34 × 10⁶ m/s, in the mean over directions. With no isotropic transition, no gap, penetration depth or coherence length is given.", "With an eighth of the points on the mesh for the Fermi surface, λ comes out 2% lower. The full mesh's density of states is within 3% of the converged one. The phonons' own mesh wasn't refined.", "The remaining notes are on the crystal's structure and ground state.", "The ground state's bands, in r²SCAN, touch or overlap only slightly, and that functional can close a real gap."], "on_the_method": {"known_error": "In our tests on 39 superconductors it gave 0.3 to 5.5 times the measured transition temperature, and typically 1.3 times, on 20 its λ was typically 1.5 times the value inferred from experiment, and a few metals that hardly superconduct, or don't, got transitions of up to 12 K. Those runs had passed the checks that this one failed."}}, "run_times": {"this_property": ["r²SCAN single point, 2 runs (14 atoms): 11 s (3×3×3 k-mesh) and 25 s (6×6×6 k-mesh) on 4 vCPUs (AMD EPYC).", "r²SCAN relaxation (14 atoms, 5×5×5 k-mesh, 2 steps): 9 s on 16 vCPUs (AMD EPYC).", "r²SCAN DFPT electron–phonon coupling with its ground state, Boltzmann resistivity and Eliashberg equations (14 atoms, 4×4×4 k-mesh, 2×2×2 q-mesh, 10×10×10 fine k- and q-mesh): 24 min on 60 vCPUs (AMD EPYC).", "Together these used 24 vCPU-hours."]}}